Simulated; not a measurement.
{"formula": "KNaS", "space_group": "Pnma", "property": "relaxed structure and formation energy", "method": {"name": "r²SCAN", "program": "dft", "known_error": "On compounds other than oxides and halides in our tests, it missed measured formation enthalpies by 0.06 eV per atom and volumes by 1.6% on average. Its competing phases and elements may have used any of our builds. Put on one zero, their energies agreed within 0.13 meV per atom in nine of ten, but about one magnetic run in fifty ended in another state."}, "notes": ["A learned potential took the relaxation's first steps, and DFT finished it. No distortion of lower symmetry was looked for, except any that an order of spins or orbitals brings, so the crystal may be unstable against one.", "The hull is built from a list of measured and predicted phases of these elements, in the same method. Most of those were relaxed by a learned potential and then loosely by DFT, which in a few left the potential's cell as it was.", "The formation energy is relative to bcc K, bcc Na and orthorhombic S₈.", "The gap in r²SCAN is typically 20 to 30% too narrow, by our tests."], "structure": {"cell": {"a": 7.783, "b": 4.632, "c": 8.297}, "sites": [["K", "4c", 0.0121, 0.25, 0.1845], ["Na", "4c", 0.146, 0.25, 0.5757], ["S", "4c", 0.282, 0.25, 0.8953]], "relaxed_in": "r²SCAN", "before_relaxation": {"source": "a calculated one from the Materials Project", "space_group": "Pnma", "cell": {"a": 7.776, "b": 4.635, "c": 8.275}, "sites": [["K", "4c", 0.0116, 0.25, 0.1859], ["Na", "4c", 0.1463, 0.25, 0.5761], ["S", "4c", 0.2821, 0.25, 0.8966]]}}, "values": {"formation_energy_eV_per_atom": -1.296, "energy_above_hull_meV_per_atom": 0, "cohesive_energy_eV_per_atom": 2.92, "band_gap_eV": 3.22, "gap_is_direct": true, "least_direct_gap_eV": 3.22, "density_g_per_cm3": 2.09, "volume_Å3_per_atom": 24.93, "magnetic_order": "none", "dimensions_of_bonding": 3, "is_polar": false, "nearest_neighbours_Å": {"Na–S": 2.81, "K–S": 3.19}, "neighbours": {"K": "5 S (1 at 3.19 and 4 at 3.32 Å) and 2 Na at 3.29 Å [1 more S at 3.92 Å]", "Na": "4 S (2 at 2.81, 1 at 2.84 and 1 at 2.86 Å) [NaS₄ tetrahedron, angles 104 to 115°]", "S": "4 Na (2 at 2.81, 1 at 2.84 and 1 at 2.86 Å) and 5 K (1 at 3.19 and 4 at 3.32 Å)"}, "shortest_distances_of_other_pairs_Å": {"Na–Na": 3.48, "K–K": 3.84}, "lowest_mixture_of_other_formulas": [{"formula": "K2S", "space_group": "Fm-3m", "share_of_atoms": 0.5, "formation_energy_eV_per_atom": -1.264, "structure_is_from": "the Materials Project"}, {"formula": "Na2S", "space_group": "Fm-3m", "share_of_atoms": 0.5, "formation_energy_eV_per_atom": -1.274, "structure_is_from": "the Materials Project"}], "energy_above_that_mixture_meV_per_atom": -27}, "notes_on_the_results": {"notes": ["Through its 4 S, Na shares edges with 2 Na, and corners with 8 Na (Na–S–Na 111 to 125°). That count leaves out K.", "Another structure of this formula, one built by analogy with a form of RbNaS, in space group P4/nmm, lies 6 meV per atom above the crystal.", "The relaxed crystal is itself among the listed phases, one from the Materials Project, and the Materials Project or the COD lists a sample in its space group.", "No moments survive from a start with parallel spins.", "The band gap is direct, at Γ."]}, "run_times": {"relaxation_and_ground_state": ["r²SCAN single point, 2 runs (12 atoms): 8 s (128 k-points) and 9 s (45 k-points, spin-polarised) on 4 vCPUs (AMD EPYC).", "r²SCAN relaxation (12 atoms, 45 k-points, 5 steps): 13 s on 4 vCPUs (AMD EPYC).", "r²SCAN single point with band energies (12 atoms, 45 k-points, bands at 69 k-points): 7 s on 16 vCPUs (AMD EPYC).", "r²SCAN single point with band energies (12 atoms, 45 k-points, bands at 4 k-points): 8 s on 4 vCPUs (AMD EPYC).", "Together these used 4.4 vCPU-minutes."]}}